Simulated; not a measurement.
{"material": "amorphous SiO₂/largely crystalline HfO₂ with an oxide layer of 50% Ce and 50% Mg", "family": "dipole layers between amorphous silica and largely crystalline hafnia", "design": {"dopant": "Ce", "codopant": "Mg", "share": 50}, "added_cations_1e14_per_cm2": {"Ce": 3.63, "Mg": 3.63}, "method": "Learned potentials made this structure. NEP89 quenched the two films, and PET-MAD relaxed them, and then, with every mass set to 25 u, melted the middle of the stack at 5000 K, held it at 3200 K for 4.5 ps, cooled it to 1400 K in 9 ps and then to 100 K, and relaxed it. r²SCAN at 500 eV (PAW, Γ point, dipole correction) then relaxed it for up to 12 steps, towards 0.12 eV/Å. Atoms tagged 0 stayed where the potentials put them, and those tagged 2 moved as one body. The undoped stacks' and crystalline oxides' values were calculated beforehand in the DFT code, with the same PAW files. A threshold shift is the vacuum step of a blank, which is the same stack with a layer of HfO₂, less this stack's.", "check_against_measurements": "This method missed its check: for six elements, differences between mean shifts were 0.32 V off, where 0.25 was allowed and predicting no change gives 0.44. That supports a large change's direction, and not its size. The other quantities are unchecked. No measured shift was compared for Ce.", "limits": "There is no silicon channel, gate metal or fixed charge, and the layer was put at the interface by hand. The potentials have no explicit long-range electrostatics. PET-MAD's energies favour large dipoles more than r²SCAN's do, so it probably exaggerates differences between layers. The slab's free faces can set its gap. The melt's height is fixed by an assumed volume for each oxide, which the added thickness mostly repeats.", "note": "This is one small glass. Its step scatters from glass to glass by 0.6 to 1.2 V, depending on the layer, so only the mean of many is a prediction. A state's shares are as the DFT code divides it among the atoms, and another division would give other shares.", "zero_of_the_shifts": "The blank only adds HfO₂ to HfO₂, which should shift nothing, yet its vacuum step lies 0.26 ± 0.05 V from that of the stack with no layer, for an unknown cause. So the zero of these shifts is unsure by about that much, and those from the blank were mostly more negative than the measured ones.", "threshold_shift_of_all_cells_V": {"mean": -0.422, "standard_error": 0.064, "cells": 125, "mean_from_the_stack_with_no_layer": -0.147}, "r2SCAN": {"vacuum_step_hafnia_less_silica_eV": -0.881, "slab_gap_eV": 1.571, "highest_filled_state_shares": {"O": 0.94, "Si": 0.03, "Hf": 0.01, "Mg": 0.01, "Ce": 0.02}, "lowest_empty_state_shares": {"O": 0.05, "Si": 0.0, "Hf": 0.0, "Mg": 0.0, "Ce": 0.95}, "threshold_shift_V": -0.264, "largest_force_left_eV_per_angstrom": 0.079, "dopants": {"Ce": {"effective_coordination_number": 5.06, "oxygen_bond_angstrom": 2.208, "share_of_its_oxygens_on_Si": 0.5, "share_of_its_oxygens_on_Hf": 0.5}, "Mg": {"effective_coordination_number": 4.42, "oxygen_bond_angstrom": 2.034, "share_of_its_oxygens_on_Si": 0.56, "share_of_its_oxygens_on_Hf": 0.56}}, "Si_O_Si_bridges": 40, "oxygens_on_one_Si": 16, "O_O_bonds": 0}, "structure_from_the_learned_potentials": {"cell_angstrom": [10.5, 10.5, 29.0], "elements": "O O O O O O O O O Si O O Si Si O Si Si Si O O O O O O O Si O O O O O Si O O O O O O O O O O Si Si Si O Si O O O Si O O O Si Si O O Si Si Si O Si O Si Si O O Si O Si Si O Hf O O Hf Hf Hf O O Hf Hf O O O O Hf O O O O Hf Hf Hf Hf Hf O O O O Hf Hf O O O Hf O Hf O O O Hf Hf O O Hf O O Hf O Hf O O O Hf Hf O O O O O O Hf O O O O O O O O O O O O O O O O Mg Ce O O Ce Ce Mg O O Ce Mg Mg O O", "tags": "01101110110101000101001000100111001000011100110111111101000100000100111121112212122111121122111111222112222212221121222222121221111122122212111111111111111111111111", "positions_angstrom": [[2.528, 2.356, 7.957], [0.699, 7.1, 10.675], [9.497, 0.91, 10.297], [9.384, 2.866, 5.684], [1.017, 9.601, 9.937], [9.323, 3.035, 11.628], [0.093, 9.007, 16.273], [5.701, 1.542, 8.342], [4.872, 1.9, 11.071], [1.747, 8.147, 10.057], [9.777, 0.232, 5.953], [0.68, 4.778, 11.737], [1.121, 2.605, 8.731], [10.46, 10.079, 15.029], [4.651, 5.591, 5.414], [5.046, 5.304, 8.568], [5.757, 1.38, 6.729], [9.936, 9.933, 9.914], [10.267, 6.33, 7.769], [5.551, 5.346, 18.004], [6.161, 8.542, 8.071], [0.676, 4.146, 8.574], [4.794, 6.937, 12.217], [8.3, 8.687, 6.402], [2.06, 7.514, 8.555], [2.782, 2.344, 6.338], [4.592, 9.483, 13.019], [6.246, 7.569, 5.628], [6.214, 5.723, 7.536], [9.183, 8.991, 10.966], [2.944, 8.364, 11.081], [10.236, 5.939, 11.183], [2.756, 3.814, 5.65], [6.211, 10.37, 6.255], [7.289, 2.394, 10.221], [10.495, 1.789, 7.889], [9.468, 9.701, 8.408], [2.093, 6.323, 6.245], [4.251, 1.66, 6.116], [5.336, 8.994, 10.531], [1.174, 2.464, 10.368], [7.304, 7.309, 10.284], [6.706, 8.83, 6.574], [8.045, 3.649, 6.27], [4.409, 8.459, 11.804], [4.781, 3.863, 12.813], [3.29, 5.213, 6.233], [7.209, 8.324, 12.701], [10.112, 1.103, 15.482], [4.962, 6.604, 9.514], [4.543, 2.248, 12.713], [5.424, 4.014, 9.517], [7.845, 0.905, 12.364], [9.092, 6.615, 12.122], [1.117, 7.121, 7.283], [8.444, 1.766, 11.17], [1.428, 1.684, 5.689], [7.371, 4.934, 5.442], [9.78, 4.975, 8.536], [0.45, 3.16, 11.702], [6.162, 5.963, 5.931], [6.855, 2.518, 6.294], [9.676, 9.382, 6.837], [8.59, 4.231, 7.71], [10.389, 1.69, 6.257], [5.97, 7.919, 9.539], [3.717, 4.89, 7.763], [0.492, 8.458, 6.592], [8.213, 7.885, 11.565], [9.279, 5.33, 10.001], [5.74, 2.379, 9.772], [5.177, 7.846, 16.245], [3.566, 9.065, 23.586], [5.407, 1.859, 15.993], [0.094, 2.755, 19.497], [3.553, 2.796, 19.616], [1.817, 2.664, 23.156], [1.818, 7.913, 23.153], [0.049, 4.075, 17.859], [7.069, 6.624, 23.522], [3.603, 0.198, 19.729], [3.566, 5.249, 22.055], [5.318, 7.912, 23.154], [1.652, 0.324, 17.856], [8.805, 2.752, 17.745], [1.855, 2.902, 17.63], [7.125, 5.454, 19.926], [0.071, 10.5, 22.055], [10.487, 7.963, 19.655], [9.119, 9.407, 14.355], [0.065, 3.815, 23.579], [5.316, 9.38, 21.766], [1.84, 1.67, 19.4], [5.283, 1.558, 19.473], [5.482, 6.678, 19.466], [0.132, 9.417, 18.273], [7.151, 4.025, 18.06], [8.728, 8.067, 17.799], [0.068, 6.625, 23.522], [3.569, 1.375, 23.528], [1.818, 4.128, 21.764], [7.094, 9.41, 18.22], [3.466, 9.873, 17.606], [8.82, 9.383, 21.762], [1.82, 1.402, 21.574], [8.821, 6.654, 21.568], [8.817, 2.662, 23.149], [0.068, 9.067, 23.58], [8.855, 1.566, 19.439], [7.065, 3.813, 23.575], [5.314, 1.4, 21.568], [7.069, 1.373, 23.519], [8.821, 6.734, 19.397], [1.667, 6.747, 19.426], [5.317, 6.651, 21.57], [1.388, 10.3, 14.341], [5.316, 2.663, 23.149], [8.817, 4.132, 21.761], [8.823, 1.404, 21.566], [0.067, 5.248, 22.054], [1.82, 6.65, 21.57], [7.068, 10.497, 22.053], [0.107, 0.247, 19.938], [3.568, 3.816, 23.582], [2.162, 8.392, 18.359], [7.066, 5.249, 22.054], [3.568, 10.498, 22.059], [0.023, 5.468, 19.898], [3.572, 0.869, 16.04], [5.44, 0.249, 17.782], [3.563, 5.89, 19.805], [5.061, 8.097, 17.963], [1.82, 9.377, 21.762], [8.819, 7.915, 23.15], [6.988, 0.182, 19.902], [3.567, 6.624, 23.526], [0.068, 1.374, 23.526], [5.315, 4.13, 21.759], [3.991, 8.898, 15.85], [7.068, 9.065, 23.579], [6.7, 8.524, 16.059], [0.039, 3.63, 15.898], [8.804, 5.327, 17.891], [8.814, 0.045, 18.091], [1.596, 5.52, 17.831], [6.891, 3.534, 16.016], [4.055, 3.54, 15.717], [7.058, 7.991, 19.652], [3.183, 1.619, 13.28], [5.353, 2.782, 17.85], [8.727, 8.164, 15.858], [6.951, 10.179, 13.841], [6.906, 5.339, 13.673], [0.854, 2.646, 13.148], [3.565, 4.278, 17.728], [1.588, 2.247, 15.06], [8.648, 2.372, 15.805], [5.588, 1.62, 13.851], [7.102, 2.707, 19.638], [6.158, 5.377, 11.948], [5.553, 4.739, 14.97], [3.32, 10.241, 14.273], [4.931, 6.396, 15.716], [7.169, 0.838, 15.666]]}, "structure_after_r2SCAN": {"cell_angstrom": [10.5, 10.5, 29.0], "elements": "O O O O O O O O O Si O O Si Si O Si Si Si O O O O O O O Si O O O O O Si O O O O O O O O O O Si Si Si O Si O O O Si O O O Si Si O O Si Si Si O Si O Si Si O O Si O Si Si O Hf O O Hf Hf Hf O O Hf Hf O O O O Hf O O O O Hf Hf Hf Hf Hf O O O O Hf Hf O O O Hf O Hf O O O Hf Hf O O Hf O O Hf O Hf O O O Hf Hf O O O O O O Hf O O O O O O O O O O O O O O O O Mg Ce O O Ce Ce Mg O O Ce Mg Mg O O", "tags": "01101110110101000101001000100111001000011100110111111101000100000100111121112212122111121122111111222112222212221121222222121221111122122212111111111111111111111111", "positions_angstrom": [[2.528, 2.356, 7.957], [0.784, 7.055, 10.72], [9.482, 0.889, 10.298], [9.384, 2.866, 5.684], [0.977, 9.567, 9.963], [9.315, 3.088, 11.495], [0.018, 8.7, 16.013], [5.701, 1.542, 8.342], [4.816, 1.867, 11.009], [1.751, 8.142, 10.05], [9.777, 0.232, 5.953], [0.741, 4.716, 11.76], [1.121, 2.605, 8.731], [10.399, 9.812, 14.805], [4.651, 5.591, 5.414], [5.046, 5.304, 8.568], [5.757, 1.38, 6.729], [9.904, 9.908, 9.925], [10.267, 6.33, 7.769], [5.456, 5.058, 17.737], [6.161, 8.542, 8.071], [0.676, 4.146, 8.574], [4.667, 6.864, 12.166], [8.3, 8.687, 6.402], [2.06, 7.514, 8.555], [2.782, 2.344, 6.338], [4.64, 9.416, 12.954], [6.246, 7.569, 5.628], [6.214, 5.723, 7.536], [9.1, 8.961, 10.945], [2.979, 8.441, 11.008], [10.311, 5.892, 11.201], [2.756, 3.814, 5.65], [6.211, 10.37, 6.255], [7.256, 2.356, 10.232], [10.495, 1.789, 7.889], [9.468, 9.701, 8.408], [2.093, 6.323, 6.245], [4.251, 1.66, 6.116], [5.427, 8.937, 10.532], [1.202, 2.432, 10.349], [7.354, 7.192, 10.192], [6.706, 8.83, 6.574], [8.045, 3.649, 6.27], [4.426, 8.403, 11.739], [4.783, 3.764, 12.816], [3.29, 5.213, 6.233], [7.118, 8.063, 12.607], [10.041, 0.809, 15.327], [4.946, 6.606, 9.498], [4.491, 2.161, 12.651], [5.432, 4.014, 9.511], [7.923, 0.961, 12.417], [9.167, 6.578, 12.131], [1.117, 7.121, 7.283], [8.448, 1.776, 11.16], [1.428, 1.684, 5.689], [7.371, 4.934, 5.442], [9.78, 4.975, 8.536], [0.438, 3.109, 11.66], [6.162, 5.963, 5.931], [6.855, 2.518, 6.294], [9.676, 9.382, 6.837], [8.59, 4.231, 7.71], [10.389, 1.69, 6.257], [6.018, 7.862, 9.513], [3.717, 4.89, 7.763], [0.492, 8.458, 6.592], [8.223, 7.763, 11.514], [9.336, 5.335, 10.012], [5.722, 2.374, 9.758], [5.109, 7.591, 15.978], [3.474, 8.707, 23.336], [5.334, 1.578, 15.849], [-0.01, 2.415, 19.312], [3.449, 2.436, 19.394], [1.725, 2.306, 22.906], [1.725, 7.555, 22.904], [-0.052, 3.772, 17.699], [6.976, 6.266, 23.273], [3.519, -0.16, 19.484], [3.474, 4.891, 21.806], [5.225, 7.554, 22.905], [1.555, -0.004, 17.605], [8.706, 2.446, 17.56], [1.725, 2.588, 17.442], [7.02, 5.122, 19.674], [-0.022, 10.141, 21.805], [10.389, 7.626, 19.395], [9.064, 9.158, 14.1], [-0.028, 3.457, 23.33], [5.224, 9.021, 21.517], [1.721, 1.32, 19.169], [5.211, 1.211, 19.252], [5.39, 6.364, 19.207], [0.046, 9.082, 18.017], [7.057, 3.72, 17.88], [8.643, 7.736, 17.524], [-0.024, 6.267, 23.272], [3.476, 1.017, 23.279], [1.725, 3.77, 21.514], [7.026, 9.087, 17.954], [3.378, 9.556, 17.393], [8.727, 9.025, 21.513], [1.727, 1.044, 21.324], [8.728, 6.296, 21.318], [8.725, 2.304, 22.899], [-0.024, 8.708, 23.33], [8.757, 1.224, 19.209], [6.972, 3.455, 23.326], [5.222, 1.042, 21.318], [6.976, 1.015, 23.27], [8.724, 6.416, 19.144], [1.578, 6.423, 19.182], [5.225, 6.293, 21.321], [1.327, 10.062, 14.123], [5.223, 2.305, 22.9], [8.724, 3.774, 21.511], [8.73, 1.045, 21.317], [-0.026, 4.89, 21.804], [1.727, 6.292, 21.321], [6.975, 10.139, 21.804], [0.026, -0.104, 19.688], [3.475, 3.458, 23.332], [2.085, 8.062, 18.127], [6.974, 4.89, 21.804], [3.475, 10.14, 21.81], [-0.068, 5.125, 19.642], [3.492, 0.61, 15.878], [5.369, -0.057, 17.55], [3.475, 5.557, 19.548], [4.979, 7.788, 17.701], [1.728, 9.019, 21.512], [8.726, 7.557, 22.901], [6.906, -0.161, 19.654], [3.475, 6.266, 23.276], [-0.025, 1.016, 23.276], [5.222, 3.772, 21.51], [3.904, 8.628, 15.614], [6.975, 8.706, 23.33], [6.624, 8.291, 15.811], [-0.089, 3.361, 15.729], [8.706, 5.014, 17.661], [8.737, -0.285, 17.849], [1.512, 5.204, 17.6], [6.799, 3.242, 15.838], [3.966, 3.263, 15.589], [6.978, 7.661, 19.387], [3.122, 1.524, 13.18], [5.28, 2.489, 17.687], [8.651, 7.834, 15.566], [6.935, 10.035, 13.667], [6.981, 5.162, 13.617], [0.727, 2.445, 13.057], [3.466, 3.938, 17.586], [1.5, 1.995, 14.953], [8.593, 2.116, 15.607], [5.536, 1.454, 13.731], [7.014, 2.372, 19.446], [6.119, 5.38, 11.978], [5.494, 4.439, 14.806], [3.251, 10.066, 14.119], [4.911, 6.158, 15.402], [7.112, 0.567, 15.526]]}, "run_times": ["melt and quench of 2 cells with the learned potential PET-MAD, 64 runs (164 atoms): 2,116 to 5,305 s each on 4 vCPUs (AMD EPYC, Intel Xeon).", "r²SCAN relaxation, 128 runs (164 atoms): 418 to 20,547 s each on 16 vCPUs (AMD EPYC, Intel Xeon).", "HSE06 single point, 4 runs (164 atoms): 503 to 865 s each on 16 vCPUs (AMD EPYC, Intel Xeon)."]}